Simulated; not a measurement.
{"formula": "MnSi", "space_group": "P2_1/c", "property": "orbital make-up of the electronic states", "method": {"name": "r²SCAN, with Löwdin's projections of the states", "program": "our DFT code", "known_error": "In our tests on 61 crystals, our DFT code and VASP agreed within 0.05 eV on a centre and 1 point on a share nine times in ten, but another choice of orbitals often changes a share by 10 to 60% of itself, and typically moves a centre by 0.1 eV, or by 0.3 for an early metal's d and 0.7 for a metal's p."}, "notes": ["Our DFT code projects the states on free atoms' orbitals, made orthogonal by Löwdin's method, and our own script averages over energy, so counts and shares are approximate.", "A shell's centre is the mean energy of the middle 80% of its filled states, over all its element's atoms, and its marks are the means around their 10% and 90% points. Its count includes its share of the bonds, so a formally empty shell has one too.", "Energies are from the Fermi level, and states are counted down to −12 eV, or −17 for Si 3p. A shell may have gaps between its marks, so its centre is a mean and needn't be a level. Weight in a distant band can pull a mark far out, and the centre too.", "Densities of states are of both spins, and are converged to about 5%, except beside narrow peaks and in dips. Those at the Fermi level are averaged over about 0.1 eV, so beside a steep edge they take in its tail.", "The rest of the states lies in shells that aren't named, such as most elements' outer s, or in no orbital, as between the atoms. Most metals' empty p shells aren't projected on, so their neighbours' counts and shares take in part of that weight.", "The remaining notes are on the crystal's structure and ground state.", "r²SCAN can give a metal moments that are too large, or that the real one lacks, and can choose the wrong order."], "caution": "The crystal's structure or ground state is in some doubt; see the notes after the results.", "values": {"filled_shells": {"Mn 3d": {"electrons_per_atom": 6.0, "centre_eV": -2.18, "lower_mark_eV": -4.9, "upper_mark_eV": -0.5}, "Si 3p": {"electrons_per_atom": 2.9, "centre_eV": -4.65, "lower_mark_eV": -9.3, "upper_mark_eV": -1.4}}, "states_at_the_fermi_level_per_eV_per_atom": 0.46, "mean_states_per_eV_per_atom_in_ranges_from_the_fermi_level": {"−1.5 to 0 eV": 0.85, "−0.3 to 0 eV": 0.52, "0 to 0.3 eV": 0.39, "0 to 1.5 eV": 0.52}, "shares_at_the_fermi_level_percent": {"Mn 3d": 80, "Si 3p": 11, "the rest": 8}, "states_at_the_fermi_level_per_eV_per_atom_of_its_element": {"Mn 3d": 0.73, "Si 3p": 0.1}}, "structure": {"cell": {"a": 4.489, "b": 4.508, "c": 5.3, "beta": 119.09}, "sites": [["Mn", "4e", 0.1854, 0.1407, 0.3941], ["Si", "4e", 0.3197, 0.6435, 0.5876]], "relaxed_in": "r²SCAN", "starting_structure": "a calculated one from the Alexandria database"}, "ground_state": {"method": "r²SCAN", "program": "our DFT code", "energy_above_hull_meV_per_atom": 92, "magnetic_order": "ferromagnetic", "kind_of_order_is_decided_in_this_method": false}, "notes_on_the_results": {"notes": ["Within 1.5 eV of the Fermi level the density of states, per eV and atom and averaged over about 0.1 eV, is highest (1.07) at −1.30 eV. Within 1.5 eV of the Fermi level it is lowest (0.36) at +0.25 eV.", "The remaining notes are on the crystal's structure and ground state.", "The crystal lies 92 meV per atom above another structure of this formula, a measured one (COD 9013972) in space group P2_13.", "The magnetic order is undecided, since the lowest states are too close to rank with confidence."]}, "run_times": {"this_property": ["Our DFT code, r²SCAN single point with density of states (8 atoms, 576 k-points, 3,360-point k-mesh for the density of states, spin-polarised): 68 s on 16 vCPUs (AMD EPYC)."]}}